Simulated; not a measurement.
{"formula": "MnPt3Se8", "space_group": "R-3m", "property": "dielectric response", "method": {"name": "PBEsol+U (U = 3.9 eV on Mn) perturbation theory, at 0 K", "program": "dft", "known_error": "In our tests of PBEsol on magnetic insulators, nearly all with a U, the electronic permittivity was typically 17% above the measured one (17 crystals, whose mean errors ran from 5 to 40%), and the static one typically 15% off, mostly too high, and at worst by about 43% (19, many measured at room temperature), but no tested crystal was made of layers or chains."}, "notes": ["The values leave out spin–orbit coupling.", "The remaining notes are on the crystal's structure and ground state.", "r²SCAN+rVV10 can choose the wrong magnetic order, or give one to a crystal that really has none."], "caution": "The crystal's structure or ground state is in some doubt; see the notes after the results.", "values": {"static_permittivity": null, "electronic_permittivity": null, "ionic_permittivity": null, "refractive_index": null, "principal_refractive_indices": null, "birefringence": null, "reflectance_below_the_gap": null, "electronic_polarisability_Å3_per_formula_unit": null, "static_permittivity_tensor": null, "electronic_permittivity_tensor": null, "born_charges_e": null, "infrared_active_frequencies_cm-1": null, "permittivity_that_each_adds": null, "other_optical_frequencies_cm-1": null, "highest_polar_longitudinal_frequency_cm-1": null}, "structure": {"cell": {"a": 7.307, "c": 17.502}, "sites": [["Mn", "3a", 0, 0, 0], ["Pt", "9e", 0.5, 0, 0], ["Se", "6c", 0, 0, 0.2569], ["Se", "18h", 0.1659, 0.8341, 0.0774]], "relaxed_in": "r²SCAN+rVV10", "starting_structure": "a calculated one from the Alexandria database"}, "ground_state": {"method": "r²SCAN+rVV10", "program": "dft", "energy_above_hull_meV_per_atom": 28, "magnetic_order": "antiferromagnetic"}, "notes_on_the_results": {"notes": ["No permittivity is given. In r²SCAN+rVV10 the gap is under 0.3 eV, so the crystal was relaxed again in PBEsol+U, with a U of 3.9 eV on Mn. These results are for that crystal, and the structure that is given is the one from which it began. The new cell is 1.8% smaller. In PBEsol+U the crystal has no gap, so it screens a steady field completely.", "The remaining notes are on the crystal's structure and ground state.", "Calculated moments can open a gap as narrow as this crystal's in one that is really a metal, as r²SCAN's do in TaSe₂, though a real gap may also be wider."]}, "run_times": {"this_property": ["r²SCAN+U+rVV10 single point, 12 runs (24 atoms, spin-polarised): from 10 s (12 k-points, light settings) to 24 s (24 k-points) on 16 vCPUs, summing to 3.1 min.", "r²SCAN+U+rVV10 search for the lowest filling of the orbitals, 2 runs (24 atoms, 4 k-points, spin-polarised, light settings): 33 s to 2.4 min each on 4 vCPUs (AMD EPYC).", "r²SCAN+U+rVV10 relaxation, 2 runs (24 atoms, spin-polarised): 77 s (168 k-points, 2 steps) and 2.0 min (72 k-points, 9 steps) on 16 vCPUs (AMD EPYC).", "PBEsol+U single point, 8 runs (24 atoms, spin-polarised): from 14 s (12 k-points, light settings) to 55 s (24 k-points) on 4 vCPUs (AMD EPYC), summing to 4.7 min.", "PBEsol+U search for the lowest filling of the orbitals, 2 runs (24 atoms, spin-polarised, light settings): 13 s (6 k-points) and 53 s (4 k-points) on 4 vCPUs (AMD EPYC).", "PBEsol+U relaxation, 2 runs (24 atoms, spin-polarised): 82 s (72 k-points, 8 steps) and 1.9 min (168 k-points, 5 steps) on 16 vCPUs (AMD EPYC).", "PBEsol+U single point with band energies (24 atoms, 168 k-points, bands at 159 k-points, spin-polarised): 95 s on 16 vCPUs (AMD EPYC).", "Together these used 3.6 vCPU-hours."]}}